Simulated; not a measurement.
{"formula": "Ba3YAl2O8", "space_group": "P2/c", "property": "magnetic ground state among collinear orders", "method": {"name": "r²SCAN", "program": "dft", "known_error": "On insulators without a U in our tests, it told rightly whether a magnet has a net moment or is an antiferromagnet in 124 of 135, missed measured ordered moments by 0.4 μB on average, and gave an order to 9 of 22 that really have none. Its competing phases and elements may have used any of our builds. Put on one zero, their energies agreed within 0.13 meV per atom in nine of ten, but about one magnetic run in fifty ended in another state."}, "notes": ["The moments are spins alone, and a site's is that within a sphere whose radius is about 0.4 of its atom's shortest bond.", "A label such as O1 counts that element's sites, in the structure's order.", "Where the moments lie on non-metals, the gap in r²SCAN can be far narrower than a hybrid functional's."], "caution": "Some of these results are doubtful; see the notes after them.", "values": {"magnetic_order": "ferromagnetic", "kind_of_order_is_decided_in_this_method": false, "net_moment_μB_per_formula_unit": 1.0, "magnetisation_T": 0.052, "site_moments_μB": {"O1": 0.4}, "list_of_orders_from_another_structure_or_filling": [{"order": "spins opposed in 1/3 of the O–O pairs at 3.39 Å, 2/3 at 6.79 Å and none at 7.51 Å", "energy_meV_per_magnetic_atom": -7.4}, {"order": "spins opposed in 2/3 of the O–O pairs at 3.39 Å, none at 6.79 Å and all at 7.51 Å", "energy_meV_per_magnetic_atom": -5.8}, {"order": "spins opposed in 1/3 of the O–O pairs at 3.39 Å, all at 6.79 Å and all at 7.51 Å", "energy_meV_per_magnetic_atom": -5.3}, {"order": "spins opposed in 2/3 of the O–O pairs at 3.39 Å, none at 6.79 Å and none at 7.51 Å", "energy_meV_per_magnetic_atom": -4.2}, {"order": "parallel spins", "energy_meV_per_magnetic_atom": 0}, {"order": "spins opposed in all of the O–O pairs at 3.39 Å, all at 6.79 Å and all at 7.51 Å (0.2 μB on O)", "energy_meV_per_magnetic_atom": 53}]}, "structure": {"cell": {"a": 7.449, "b": 5.87, "c": 10.195, "beta": 94}, "sites": [["Ba", "2e", 0, 0.2235, 0.25], ["Ba", "4g", 0.3308, 0.2516, 0.582], ["Y", "2f", 0.5, 0.251, 0.25], ["Al", "4g", 0.2304, 0.2489, 0.9108], ["O", "4g", 0.0026, 0.2239, 0.6331], ["O", "4g", 0.2789, 0.2526, 0.0824], ["O", "4g", 0.3292, 0.4929, 0.8465], ["O", "4g", 0.3394, 0.0106, 0.8478]], "relaxed_in": "r²SCAN", "starting_structure": "a calculated one from the Alexandria database"}, "ground_state": {"method": "r²SCAN", "program": "dft", "energy_above_hull_meV_per_atom": 64}, "notes_on_the_results": {"notes": ["By their coarse meshes of k-points, the list's energies can be several meV off.", "The runs in the list of orders had another structure, spin state or filling of the orbitals than the ground state, so their energies don't measure the coupling of its spins.", "The crystal's relaxation began in space group P-3m1 with 14 atoms in the primitive cell, and didn't keep that symmetry.", "The magnetic order is undecided, since the lowest states are too close to rank with confidence. One of them has opposed spins and no net moment, and the values are for another.", "This is the lowest state found from ten collinear starts. The list's distances and energies, per magnetic atom, are from rougher runs with fewer k-points, on the structure to which parallel spins first relaxed. With the two compared states relaxed and with the full k-points, the best other state lies 0.1 meV per magnetic atom higher. The gap depends on the order: in r²SCAN and on the same k-points, another state, with opposed spins and no net moment, has a gap that is 0.07 eV wider. The list leaves out further states, from −4.2 up. The atoms that count as magnetic here are 1/4 of the O.", "Parallel spins gain 194 meV per magnetic atom by a distortion that changes the crystal's symmetry, to which an opposed order led, and the comparison allows for that."]}}